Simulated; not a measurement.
{"formula": "C12H6Cl2N4O5", "space_group": "P-1", "property": "electric field gradients and quadrupole couplings", "method": {"name": "r²SCAN+rVV10", "program": "dft", "known_error": "In our tests on 74 crystals, 83 quadrupole couplings of various elements lay typically 10% from the measured ones, and within 25% four times in five, though small ones can be far off."}, "notes": ["The gradients are for atoms at rest. Vzz is the tensor's principal value of largest size. A coupling is the size of eQVzz/h, for the isotope's tabulated quadrupole moment Q (Stone, IAEA, INDC(NDS)-0833, 2021). A site's number counts its element's sites in the structure's order.", "Our tests had no ²H, and no ¹⁴N in a molecule. Where water or a CH₃, NH₃ or NH₄ group turns, a measured coupling is an average, and can be far smaller.", "The remaining notes are on the crystal's structure and ground state.", "In a crystal of molecules, the gap in r²SCAN+rVV10 was typically 35 to 45% narrower than by G₀W₀ in our tests."], "caution": "Some of these results are doubtful; see the notes after them.", "values": {"sites": {"C1": {"Vzz_1e21_V_per_m2": -3.01, "asymmetry": 0.73}, "C2": {"Vzz_1e21_V_per_m2": 2.61, "asymmetry": 0.24}, "C3": {"Vzz_1e21_V_per_m2": -3.61, "asymmetry": 0.38}, "C4": {"Vzz_1e21_V_per_m2": 3.28, "asymmetry": 0.3}, "C5": {"Vzz_1e21_V_per_m2": -2.47, "asymmetry": 0.9}, "C6": {"Vzz_1e21_V_per_m2": 1.8, "asymmetry": 0.94}, "C7": {"Vzz_1e21_V_per_m2": 3.18, "asymmetry": 0.24}, "C8": {"Vzz_1e21_V_per_m2": 3.11, "asymmetry": 0.33}, "C9": {"Vzz_1e21_V_per_m2": 2.55, "asymmetry": 0.25}, "C10": {"Vzz_1e21_V_per_m2": 2.37, "asymmetry": 0.97}, "C11": {"Vzz_1e21_V_per_m2": -3.08, "asymmetry": 0.61}, "C12": {"Vzz_1e21_V_per_m2": 3.2, "asymmetry": 0.36}, "H1": {"Vzz_1e21_V_per_m2": 2.79, "asymmetry": 0.07, "isotope": "2H", "quadrupole_coupling_size_MHz": 0.193, "highest_NQR_line_MHz": 0.148}, "H2": {"Vzz_1e21_V_per_m2": 2.88, "asymmetry": 0.07, "isotope": "2H", "quadrupole_coupling_size_MHz": 0.199, "highest_NQR_line_MHz": 0.153}, "H3": {"Vzz_1e21_V_per_m2": 2.82, "asymmetry": 0.04, "isotope": "2H", "quadrupole_coupling_size_MHz": 0.195, "highest_NQR_line_MHz": 0.148}, "H4": {"Vzz_1e21_V_per_m2": 2.82, "asymmetry": 0.05, "isotope": "2H", "quadrupole_coupling_size_MHz": 0.195, "highest_NQR_line_MHz": 0.149}, "H5": {"Vzz_1e21_V_per_m2": 2.86, "asymmetry": 0.06, "isotope": "2H", "quadrupole_coupling_size_MHz": 0.198, "highest_NQR_line_MHz": 0.151}, "H6": {"Vzz_1e21_V_per_m2": 2.74, "asymmetry": 0.06, "isotope": "2H", "quadrupole_coupling_size_MHz": 0.189, "highest_NQR_line_MHz": 0.145}, "O1": {"Vzz_1e21_V_per_m2": -22.6, "asymmetry": 0.59, "isotope": "17O", "quadrupole_coupling_size_MHz": 14.0, "highest_NQR_line_MHz": 3.96}, "O2": {"Vzz_1e21_V_per_m2": -21.9, "asymmetry": 0.7, "isotope": "17O", "quadrupole_coupling_size_MHz": 13.5, "highest_NQR_line_MHz": 3.76}, "O3": {"Vzz_1e21_V_per_m2": -22.0, "asymmetry": 0.66, "isotope": "17O", "quadrupole_coupling_size_MHz": 13.6, "highest_NQR_line_MHz": 3.81}, "O4": {"Vzz_1e21_V_per_m2": 21.0, "asymmetry": 0.98, "isotope": "17O", "quadrupole_coupling_size_MHz": 13.0, "highest_NQR_line_MHz": 3.45}, "O5": {"Vzz_1e21_V_per_m2": -22.3, "asymmetry": 0.62, "isotope": "17O", "quadrupole_coupling_size_MHz": 13.8, "highest_NQR_line_MHz": 3.89}, "N1": {"Vzz_1e21_V_per_m2": -1.76, "asymmetry": 0.3, "isotope": "14N", "quadrupole_coupling_size_MHz": 0.87, "highest_NQR_line_MHz": 0.717}, "N2": {"Vzz_1e21_V_per_m2": 8.0, "asymmetry": 0.88, "isotope": "14N", "quadrupole_coupling_size_MHz": 3.95, "highest_NQR_line_MHz": 3.83}, "N3": {"Vzz_1e21_V_per_m2": 2.67, "asymmetry": 0.41, "isotope": "14N", "quadrupole_coupling_size_MHz": 1.32, "highest_NQR_line_MHz": 1.13}, "N4": {"Vzz_1e21_V_per_m2": -2.05, "asymmetry": 0.15, "isotope": "14N", "quadrupole_coupling_size_MHz": 1.01, "highest_NQR_line_MHz": 0.797}, "Cl1": {"Vzz_1e21_V_per_m2": 35.3, "asymmetry": 0.17, "Vzz_axis": "towards a neighbouring C", "isotope": "35Cl", "quadrupole_coupling_size_MHz": 69.8, "highest_NQR_line_MHz": 35.0}, "Cl2": {"Vzz_1e21_V_per_m2": 36.6, "asymmetry": 0.12, "Vzz_axis": "towards a neighbouring C", "isotope": "35Cl", "quadrupole_coupling_size_MHz": 72.4, "highest_NQR_line_MHz": 36.3}}}, "structure": {"cell": {"a": 8.039, "b": 9.47, "c": 9.959, "alpha": 80.56, "beta": 69.63, "gamma": 72.9}, "sites": [["C", "2i", 0.0839, 0.0701, 0.1356], ["C", "2i", 0.0852, 0.2708, 0.9565], ["C", "2i", 0.1018, 0.7121, 0.0149], ["C", "2i", 0.1019, 0.9149, 0.8364], ["C", "2i", 0.1003, 0.7067, 0.5096], ["C", "2i", 0.1751, 0.8225, 0.4287], ["C", "2i", 0.1804, 0.1592, 0.0314], ["C", "2i", 0.175, 0.6089, 0.6059], ["C", "2i", 0.1956, 0.8056, 0.9137], ["C", "2i", 0.3324, 0.8336, 0.454], ["C", "2i", 0.335, 0.6216, 0.6204], ["C", "2i", 0.4149, 0.7345, 0.5449], ["H", "2i", 0.1103, 0.5219, 0.6642], ["H", "2i", 0.1559, 0.3436, 0.8763], ["H", "2i", 0.1708, 0.9893, 0.7575], ["H", "2i", 0.3262, 0.1421, 0.0105], ["H", "2i", 0.3399, 0.7929, 0.8958], ["H", "2i", 0.4617, 0.2529, 0.4427], ["O", "2i", 0.0872, 0.2801, 0.6254], ["O", "2i", 0.1536, 0.3866, 0.4108], ["O", "2i", 0.3115, 0.0791, 0.3736], ["O", "2i", 0.3497, 0.9031, 0.1587], ["O", "2i", 0.4198, 0.0674, 0.6434], ["N", "2i", 0.059, 0.3207, 0.5106], ["N", "2i", 0.0852, 0.9226, 0.3431], ["N", "2i", 0.1823, 0.9566, 0.2162], ["N", "2i", 0.4136, 0.9575, 0.3885], ["Cl", "2i", 0.2202, 0.5715, 0.1069], ["Cl", "2i", 0.4363, 0.4967, 0.7336]], "relaxed_in": "r²SCAN+rVV10", "starting_structure": "a measured one from the Crystallography Open Database"}, "ground_state": {"method": "r²SCAN+rVV10", "program": "dft", "energy_above_hull_meV_per_atom": 569, "magnetic_order": "none"}, "notes_on_the_results": {"notes": ["By Löwdin's projections, Cl1's p orbital along the axis of Vzz holds 1.26 electrons, and the two across it 1.93 each on average; Cl2's p orbital along the axis of Vzz holds 1.25 electrons, and the two across it 1.93 each on average. These counts move charge from anions to cations, so they compare only between sites with like neighbours, and to about 0.03 electron. In our tests such counts followed large changes of a gradient, but not always those of about 10%.", "Where the asymmetry is near 1, Vzz's sign and axis say little."]}, "run_times": {"this_property": ["r²SCAN+rVV10 single point with electric field gradients (58 atoms, 75 k-points): 64 s on 16 vCPUs (Intel Xeon).", "r²SCAN+rVV10 single point (58 atoms, 75 k-points): 90 s on 16 vCPUs (Intel Xeon).", "Together these used 41 vCPU-minutes."]}}